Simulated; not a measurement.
{"formula": "RbLi2PuCl6", "space_group": "R-3", "property": "band gap", "method": {"name": "HSE06, without phonons or spin–orbit coupling", "program": "dft", "known_error": "We have no test on such magnets, and in our tests on four magnetic dioxides of actinides HSE06 missed the measured gap by 0.3 eV on average."}, "notes": ["The least direct gap is taken within one spin.", "Spin–orbit coupling, which is left out, splits a partly filled f shell, and may change this gap markedly.", "Coordinates of k are in the reciprocal axes of the conventional cell.", "The remaining notes are on the crystal's structure and ground state.", "A partly filled 5f shell has several states in r²SCAN, and a calculation can end in one that is up to 0.1 eV per atom above the lowest, with another gap and another ranking of the magnetic orders.", "r²SCAN puts the filled 5f levels of plutonium too high and the empty ones too low, so the real gap may be much wider than r²SCAN's, as it was by 1.5 to 2 eV in our tests of three dioxides.", "r²SCAN+rVV10 can choose the wrong magnetic order, or give one to a crystal that really has none."], "caution": "The crystal's structure or ground state is in some doubt; see the notes after the results.", "structure": {"cell": {"a": 6.62, "c": 23.275}, "sites": [["Rb", "3a", 0, 0, 0], ["Li", "6c", 0, 0, 0.1714], ["Pu", "3b", 0, 0, 0.5], ["Cl", "18f", -0.0009, 0.348, 0.5618]], "relaxed_in": "r²SCAN+rVV10", "starting_structure": "a calculated one from the Alexandria database"}, "values": {"band_gap_eV": 3.64, "gap_type": "indirect", "valence_top_at": "Γ", "conduction_bottom_at": "zone-boundary point k = (0.5, 0, 0.5)", "least_direct_gap_eV": 3.68, "least_direct_gap_at": "Γ", "band_gap_with_spin_orbit_eV": null}, "ground_state": {"method": "r²SCAN+rVV10", "program": "dft", "energy_above_hull_meV_per_atom": 60, "band_gap_eV": 1.13, "band_gap_with_spin_orbit_eV": 0.98, "magnetic_order": "ferromagnetic", "kind_of_order_is_decided_in_this_method": false}, "notes_on_the_results": {"notes": ["Both edges belong to the majority spin.", "HSE06 with spin–orbit coupling isn't set up here for magnets. The change that the coupling makes in r²SCAN+rVV10 would leave a gap of 3.49 eV, but what it does to this partly filled shell there needn't hold in HSE06.", "The remaining notes are on the crystal's structure and ground state.", "The ground state's moments on plutonium are the spins alone, without the orbital moments that spin–orbit coupling brings. The real moments on plutonium, and their order, may be quite different, or they may vanish.", "The magnetic order is undecided, since the lowest states are too close to rank with confidence.", "A distortion to a lower symmetry strains the crystal by up to 0.5% and shifts atoms by up to 0.01 Å, which is averaged out in the structure that is given."]}, "run_times": {"this_property": ["HSE06 single point with band energies, 2 runs (10 atoms, 32 k-points, bands at 1 k-point, spin-polarised): 5.5 to 6.1 min each on 16 vCPUs (Intel Xeon).", "PBEsol+U single point, with its SCF unconverged (10 atoms, 12 k-points, spin-polarised): 37 s on 4 vCPUs (Intel Xeon).", "PBEsol+U single point, 2 runs (10 atoms, 12 k-points, spin-polarised): 10 to 48 s each on 4 vCPUs (Intel Xeon).", "PBEsol+U search for the lowest filling of the orbitals (10 atoms, 12 k-points, spin-polarised, light settings): 98 s on 4 vCPUs (Intel Xeon).", "Together these used 3.3 vCPU-hours."]}}